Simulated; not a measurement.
{"formula": "Ba2NiSbN", "space_group": "P4/mmm", "property": "relaxed structure and formation energy", "method": {"name": "r²SCAN+rVV10", "program": "dft"}, "notes": ["A learned potential took the relaxation's first steps, and DFT finished it. No distortion of lower symmetry was looked for, except any that an order of spins or orbitals brings, so the crystal may be unstable against one.", "The values with spin–orbit coupling rest on a further run, with no atom moved. All the others leave it out.", "The hull is built from a list of measured and predicted phases of these elements, in the same method. Most of those were relaxed by a learned potential and then loosely by DFT, which in a few left the potential's cell as it was.", "In our tests the cohesive energies of 22 transition metals missed by 0.4 eV per atom on average, and a compound carries its elements' errors in proportion.", "The states at the Fermi level are averaged over about 0.1 eV.", "Our list of phases has no other structure of this formula, so none was compared."], "values": {"formation_energy_eV_per_atom": -0.804, "energy_above_hull_meV_per_atom": 89, "cohesive_energy_eV_per_atom": 4.19, "band_gap_eV": 0.0, "states_at_fermi_level_per_eV_per_atom": 0.32, "unenhanced_sommerfeld_coefficient_mJ_per_K2_per_mol_of_atoms": 0.76, "density_g_per_cm3": 6.09, "volume_Å3_per_atom": 25.59, "magnetic_order": "none", "formation_energy_with_spin_orbit_eV_per_atom": -0.806, "band_gap_with_spin_orbit_eV": 0.0, "states_at_fermi_level_with_spin_orbit_per_eV_per_atom": 0.33, "dimensions_of_bonding": 3, "is_polar": false, "nearest_neighbours_Å": {"Ni–N": 1.76, "Ba–N": 3.01, "Ba–Sb": 3.49}, "neighbours": {"Ba": "2 N at 3.01 Å (180° apart), 4 Ni at 3.49 Å and 4 Sb at 3.49 Å", "Ni": "2 N at 1.76 Å (180° apart) and 8 Ba at 3.49 Å", "Sb": "8 Ba at 3.49 Å and 2 Sb at 3.52 Å", "N": "2 Ni at 1.76 Å (180° apart) and 4 Ba at 3.01 Å [NNi₂Ba₄ octahedron]"}, "shortest_distances_of_other_pairs_Å": {"Ba–Ba": 3.52, "Ni–Ni": 3.52}, "lowest_mixture_of_other_formulas": [{"formula": "Ba5Sb4", "space_group": "Cmce", "share_of_atoms": 0.45, "formation_energy_eV_per_atom": -1.316, "structure_is_from": "the Materials Project"}, {"formula": "BaNiN", "space_group": "Pnma", "share_of_atoms": 0.3, "formation_energy_eV_per_atom": -0.626, "structure_is_from": "the Materials Project"}, {"formula": "BaN2", "space_group": "C2/c", "share_of_atoms": 0.15, "formation_energy_eV_per_atom": -0.758, "structure_is_from": "the Materials Project"}, {"formula": "Ni", "share_of_atoms": 0.1}], "energy_above_that_mixture_meV_per_atom": 89}, "structure": {"cell": {"a": 6.026, "c": 3.523}, "sites": [["Ba", "2e", 0, 0.5, 0.5], ["Ni", "1a", 0, 0, 0], ["Sb", "1c", 0.5, 0.5, 0], ["N", "1b", 0, 0, 0.5]], "relaxed_in": "r²SCAN+rVV10", "before_relaxation": {"source": "a calculated one from the Alexandria database", "space_group": "P4/mmm", "cell": {"a": 6.102, "c": 3.57}, "sites": [["Ba", "2e", 0, 0.5, 0.5], ["Ni", "1a", 0, 0, 0], ["Sb", "1c", 0.5, 0.5, 0], ["N", "1b", 0, 0, 0.5]]}}, "notes_on_the_results": {"notes": ["The formation energy is relative to bcc Ba, ferromagnetic fcc Ni, rhombohedral Sb and N₂ molecules.", "Weak moments appear on a coarse mesh of k-points, but not on the finest."], "on_the_method": {"known_error": "On compounds with a large volume per atom in our tests, it missed measured formation enthalpies by 0.06 eV per atom and volumes by 1.7% on average. Its competing phases and elements may have used any of our builds. Put on one zero, their energies agreed within 0.13 meV per atom in nine of ten, but about one magnetic run in fifty ended in another state."}}, "run_times": {"relaxation_and_ground_state": ["The learned potential PET-OMat, first guess at the structure, which DFT may not use (5 atoms): 11 s on 4 vCPUs (AMD EPYC).", "r²SCAN+rVV10 single point, 15 runs: from 5 s (5 atoms, 224 k-points, light settings) to 41 s (5 atoms, 648 k-points, spin-polarised) on 4 vCPUs, summing to 3.9 min.", "r²SCAN+rVV10 relaxation (5 atoms, 300 k-points, spin-polarised, 5 steps): 7 s on 16 vCPUs (AMD EPYC).", "r²SCAN+rVV10 single point with band energies (5 atoms, 350 k-points, bands at 165 k-points): 11 s on 4 vCPUs (Intel Xeon).", "r²SCAN+rVV10 single point with density of states (5 atoms, 200 k-points, 1,600-point k-mesh for the density of states): 7 s on 4 vCPUs (Intel Xeon).", "r²SCAN+rVV10+SOC single point with density of states (5 atoms, 200 k-points, 1,600-point k-mesh for the density of states): 9 s on 16 vCPUs (AMD EPYC).", "Together these used 22 vCPU-minutes."]}}